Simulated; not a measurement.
{"formula": "ScSbO4", "space_group": "Cmmm", "property": "large polarons", "method": {"name": "r²SCAN, by Fröhlich's model and Feynman's solution of it, from the band masses, the Born charges and the vibrations at Γ", "program": "dft", "known_error": "In our tests on six simple semiconductors and halides, the electrons' coupling lay within 20% of the value that follows from measurements in five (listed by Devreese, arXiv:cond-mat/0004497) and was half of it in CuCl (whose measured phonon we took from memory), and holes, edges of d or f bands and compounds of Pb, Bi or Po weren't tested."}, "notes": ["Spin–orbit coupling is left out. Where an edge is made of the levels of Sb, other than s levels, it can change that carrier's mass severalfold, and the other values change with the mass.", "Masses are in electron masses, at the polar phonons' energy from each band edge, and α is the Fröhlich coupling. The model leaves out short-range forces, which can trap a carrier whatever its α.", "The remaining notes are on the crystal's structure and ground state.", "The gap in r²SCAN is typically 20 to 30% too narrow, by our tests."], "caution": "Some of these results are doubtful; see the notes after them.", "structure": {"cell": {"a": 6.598, "b": 6.88, "c": 3.136}, "sites": [["Sc", "2a", 0, 0, 0], ["Sb", "2c", 0.5, 0, 0.5], ["O", "4h", 0.205, 0, 0.5], ["O", "4i", 0, 0.3129, 0]], "relaxed_in": "r²SCAN", "starting_structure": "a calculated one, made by putting other elements into a structure from the Materials Project or the Crystallography Open Database and relaxing it with the learned potential PET-OMat"}, "values": {"electron_frohlich_coupling": 1.38, "electron_polaron_binding_meV": 112, "electron_polaron_mass_m_e": 0.48, "hole_frohlich_coupling": 2.93, "hole_polaron_binding_meV": 245, "hole_polaron_mass_m_e": 3.2, "mean_longitudinal_polar_phonon_meV": 80}, "ground_state": {"method": "r²SCAN", "program": "dft", "energy_above_hull_meV_per_atom": 0, "magnetic_order": "none"}, "notes_on_the_results": {"notes": ["ε∞ is 4.14 and ε₀ is 13.5, and 1/ε∞ − 1/ε₀, as a mean over directions, is 0.168. The longitudinal polar modes that screen most lie between 46 and 101 meV.", "Electrons, at Γ: the conductivity mass is 0.37, and α uses ⟨√m⟩² = 0.38. Summed over the polar modes, α is 1.38, and with a mean phonon of 80 meV the length √(ħ/2mω) is 11.2 Å. The polaron is bound by 112 meV, and its mass is 0.48.", "Holes, at Γ: the conductivity mass is 1.8, and α uses ⟨√m⟩² = 1.8. Summed over the polar modes, α is 2.93, and with a mean phonon of 80 meV the length √(ħ/2mω) is 5.2 Å. The polaron is bound by 245 meV, and its mass is 3.2. So heavy a carrier, with so short a length, may really be a small polaron, which this model doesn't describe."]}, "run_times": {"this_property": ["r²SCAN DFPT Γ-point phonons, permittivity and Born charges with their ground state (6 atoms, 192 k-points, further k-points of its own for the field's response): 25 s on 16 vCPUs (Intel Xeon).", "r²SCAN single point with band energies (6 atoms, 128 k-points, bands at 56 k-points): 7 s on 4 vCPUs (Intel Xeon).", "Together these used 7.1 vCPU-minutes."]}}